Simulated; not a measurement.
{"formula": "AgCdGaTe3", "space_group": "Cm", "property": "surface energy and band edges", "of": {"face": "(0 1 0)", "termination": "AgCdGaTe3, with AgCdGaTe3 at 2.21 Å beneath it as cut"}, "method": {"name": "r²SCAN+rVV10 on a slab, with HSE06 for the band edges that are marked so", "program": "dft", "known_error": "In our tests on ten faces, ionisation energies were on average 0.4 eV off in HSE06 and 0.8 in r²SCAN, and up to 1.1 and 1.7 too low (MgO), and seven faces' affinities 0.3 and 0.4 eV off on average, and up to 0.9 and 1.2; the surface energy is untested."}, "notes": ["The cut breaks 2.3 Ag–Te (2.75 Å), 2.3 Cd–Te (2.81 Å) and 2.3 Ga–Te (2.71 Å) bonds per nm², for the two new faces together.", "The slab is bare and stoichiometric. A learned potential (PET-OMat) chose its cut and starting positions, from which r²SCAN+rVV10 relaxed it, with its middle held. A reconstruction may have been missed.", "The remaining notes are on the crystal's structure and ground state.", "The ground state's two gaps alone don't show whether spin–orbit coupling has inverted the bands.", "r²SCAN+rVV10 puts Cu's and Ag's filled d levels too high, so such a compound's gap is typically 0.6 to 1.1 eV too narrow, and can close.", "With spin–orbit coupling a gap in r²SCAN+rVV10 is usually too narrow, unless the bands are inverted, so it needn't be nearer the real one than the gap without."], "caution": "Some of these results are doubtful; see the notes after them.", "structure": {"cell": {"a": 14.825, "b": 4.427, "c": 6.43, "beta": 115.76}, "sites": [["Ag", "2a", 0, 0, 0], ["Cd", "2a", 0.3273, 0, 0.3238], ["Ga", "2a", 0.6592, 0, 0.6402], ["Te", "2a", 0.1593, 0, 0.8831], ["Te", "2a", 0.5006, 0, 0.2534], ["Te", "2a", 0.8247, 0, 0.59]], "relaxed_in": "r²SCAN+rVV10", "starting_structure": "a calculated one, made by putting other elements into a structure from the Materials Project or the Crystallography Open Database and relaxing it with the learned potential PET-OMat", "slab": {"atoms": 48, "thickness_A": 17.7, "surface_cell": {"a": 6.43, "b": 13.35, "gamma": 90.1}}}, "values": {"surface_energy_J_per_m2": 0.34, "ionisation_energy_eV": 4.9, "electron_affinity_eV": 4.6, "ionisation_energy_hse06_eV": 5.16, "electron_affinity_hse06_eV": 4.41, "gap_at_face_eV": 0.3, "tensile_surface_stress_averaged_over_directions_N_per_m": 0.5, "outer_atoms_move_out_from_slab_middle_A": {"Te": {"least": -0.02, "greatest": 0.48}, "Ga": -0.62, "Cd": -0.62, "Ag": -0.65}}, "ground_state": {"method": "r²SCAN+rVV10", "program": "dft", "energy_above_hull_meV_per_atom": 22, "magnetic_order": "none"}, "notes_on_the_results": {"notes": ["The values leave out spin–orbit coupling, which takes the crystal's gap from 0.30 to 0.20 eV, and can move both band edges. If it inverts the bands, the real face may have states that cross the gap."]}, "run_times": {"this_property": ["The learned potential PET-OMat, first guess at the structure, which DFT may not use (6 atoms): 9 s on 4 vCPUs (Intel Xeon).", "The learned potential PET-OMat, screening and relaxations of candidate slabs, 4 runs (at most 128 atoms): from 34 s (1 face) to 4.3 min (15 faces) on 16 vCPUs, summing to 6.8 min.", "r²SCAN+rVV10 relaxation in a fixed cell (30 atoms, 8 k-points, cell with vacuum, 6 steps): 3.4 min on 4 vCPUs (Intel Xeon 6975P-C).", "r²SCAN+rVV10 single point, 4 runs: from 22 s (6 atoms, 240 k-points) to 9.5 min (6 atoms, 1,170 k-points) on 4 vCPUs, summing to 11 min.", "r²SCAN+rVV10 relaxation in a fixed cell, 4 runs (cell with vacuum): from 24 s (18 atoms, 15 k-points, 5 steps) to 96 s (48 atoms, 8 k-points, 6 steps) on 16 vCPUs (AMD EPYC), summing to 3.8 min.", "r²SCAN+rVV10 single point, 14 runs: from 13 s (12 atoms, 96 k-points) to 3.1 min (48 atoms, 49 k-points, cell with vacuum) on 16 vCPUs (AMD EPYC), summing to 15 min.", "r²SCAN+rVV10 single point, 3 runs: from 25 s (6 atoms, 168 k-points) to 37 s (18 atoms, 15 k-points, cell with vacuum) on 4 vCPUs (AMD EPYC), summing to 93 s.", "r²SCAN+rVV10 single point with band energies, 2 runs (cell with vacuum): 2.2 min (48 atoms, 15 k-points, bands at 17 k-points) and 2.7 min (24 atoms, 91 k-points, bands at 32 k-points) on 16 vCPUs (AMD EPYC).", "r²SCAN+rVV10 single point with band energies, 2 runs (6 atoms, bands at 1 k-point): 9 s (72 k-points) and 16 s (135 k-points) on 4 vCPUs (AMD EPYC).", "HSE06 single point with band energies, 2 runs (6 atoms, 72 k-points): 18 s (bands at 1 k-point) and 24 s (bands at 5 k-points) on 16 vCPUs (AMD EPYC).", "HSE06 single point (6 atoms, 72 k-points): 50 s on 16 vCPUs (Intel Xeon).", "HSE06 single point, 2 runs (cell with vacuum): 83 s (18 atoms, 15 k-points) and 2.9 min (30 atoms, 6 k-points) on 16 vCPUs (AMD EPYC).", "Together these used 11 vCPU-hours.", "These runs were for 5 cuts of its faces together."]}}